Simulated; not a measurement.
{"formula": "C14H15N5O6", "space_group": "Pc", "property": "relaxed structure and formation energy", "method": {"name": "r²SCAN+rVV10", "program": "dft", "known_error": "On molecular and organic crystals with hydrogen in our tests, none with a Hubbard U, it put 14 formation energies 0.1 eV per atom below their measured enthalpies, and made volumes 5% too small, on average. Its competing phases and elements may have used any of our builds. Put on one zero, their energies agreed within 0.13 meV per atom in nine of ten, but about one magnetic run in fifty ended in another state."}, "notes": ["The hull is built from a list of measured and predicted phases of these elements, in the same method. Most of those were relaxed by a learned potential and then loosely by DFT, which in a few left the potential's cell as it was.", "The formation energy leaves out zero-point energy, which matters with so much hydrogen, and in our tests those of compounds rich in N–H bonds lay 0.06 to 0.19 eV per atom below their measured enthalpies.", "The cohesive energy is relative to free atoms, and not to free molecules.", "An organic compound can lie far above the hull and still keep, since its bonds change only over high barriers.", "The groups are judged by their atoms' distances, and leave out bonds to metals.", "A label such as C1 counts that element's sites, in the structure's order.", "The formation energy is relative to graphite, H₂ molecules, O₂ molecules and N₂ molecules.", "Our list of phases has no other structure of this formula, so none was compared."], "caution": "Some of these results are doubtful; see the notes after them.", "values": {"formation_energy_eV_per_atom": -0.235, "energy_above_hull_meV_per_atom": 324, "cohesive_energy_eV_per_atom": 4.84, "band_gap_eV": 1.87, "gap_is_direct": false, "least_direct_gap_eV": 1.91, "density_g_per_cm3": 1.53, "volume_Å3_per_atom": 9.46, "magnetic_order": "none", "covalent_groups_of_non_metals_per_formula_unit": {"C6H7N": 1, "C8H6N4O5": 1, "H2O": 1}, "dimensions_of_bonding": 0, "is_polar": true, "nearest_neighbours_Å": {"H–O": 0.98, "H–N": 1.05, "C–H": 1.07, "C–O": 1.21, "O–N": 1.24, "C–N": 1.29, "N–N": 1.33, "C–C": 1.37}, "neighbours": {"C1, C3, C5 and C7": "1 H at 1.07 to 1.09 Å and 2 C at 1.37 to 1.40 Å (C–C–C 105 to 120°)", "C2": "3 C (2 at 1.39 and 1 at 1.50 Å)", "C4": "3 H at 1.09 Å and 1 C at 1.50 Å", "C6 and C12": "1 O at 1.22 to 1.35 Å, 1 C at 1.37 to 1.51 Å and 1 N at 1.36 to 1.40 Å", "C8": "1 O at 1.36 Å and 2 C at 1.38 and 1.42 Å", "C9, C13 and C14": "1 H at 1.09 Å, 1 N at 1.29 to 1.34 Å and 1 C at 1.39 to 1.42 Å (N–C–C 119 to 124°)", "C10": "1 O at 1.21 Å and 2 N at 1.38 and 1.39 Å", "C11": "2 H at 1.10 Å (109° apart), 1 N at 1.46 Å and 1 C at 1.51 Å (N–C–C 101°)", "H1, H2, H3, H4, H5, H6, H7, H8, H9, H10, H14 and H15": "1 C at 1.07 to 1.10 Å", "H11": "1 N at 1.05 Å, facing 1 O at 1.61 Å (N–H···O 168°)", "H12": "1 O at 0.98 Å, facing 1 O at 1.82 Å (O–H···O 174°)", "H13": "1 O at 1.00 Å, facing 1 N at 1.71 Å (O–H···N 175°)", "O1 and O2": "1 N at 1.24 Å", "O3": "2 C at 1.35 and 1.36 Å (106° apart)", "O4 and O5": "1 C at 1.21 to 1.22 Å", "O6": "2 H at 0.98 and 1.00 Å (109° apart)", "N1": "2 O at 1.24 Å (124° apart) and 1 C at 1.40 Å", "N2": "1 C at 1.29 Å and 1 N at 1.33 Å (C–N–N 118°)", "N3": "1 N at 1.33 Å and 2 C at 1.39 and 1.46 Å", "N4": "1 H at 1.05 Å and 2 C at 1.36 and 1.38 Å (C–N–C 112°)", "N5": "2 C at 1.34 Å (119° apart)"}, "lowest_mixture_of_other_formulas": [{"formula": "NH4CH2O2N", "space_group": "Ibam", "share_of_atoms": 0.516, "formation_energy_eV_per_atom": -0.731, "structure_is_from": "the Materials Project"}, {"formula": "C", "share_of_atoms": 0.284}, {"formula": "NH4HCO3", "space_group": "Pccn", "share_of_atoms": 0.188, "formation_energy_eV_per_atom": -0.965, "structure_is_from": "the Materials Project"}, {"formula": "N2", "space_group": "P4_2/mnm", "share_of_atoms": 0.013, "formation_energy_eV_per_atom": -0.047, "structure_is_from": "the Materials Project"}], "energy_above_that_mixture_meV_per_atom": 324}, "structure": {"cell": {"a": 15.222, "b": 6.347, "c": 8.165, "beta": 106.33}, "sites": [["C", "2a", 0, 0.0217, 0], ["C", "2a", 0.0244, 0.3609, 0.8891], ["C", "2a", 0.0521, 0.153, 0.9287], ["C", "2a", 0.0823, 0.5133, 0.8256], ["C", "2a", 0.3055, 0.399, 0.1358], ["C", "2a", 0.3079, 0.1832, 0.1387], ["C", "2a", 0.3693, 0.4596, 0.0496], ["C", "2a", 0.4063, 0.2757, 0.0069], ["C", "2a", 0.476, 0.2438, 0.9238], ["C", "2a", 0.6006, 0.1714, 0.3107], ["C", "2a", 0.6195, 0.1917, 0.7685], ["C", "2a", 0.6872, 0.0599, 0.7087], ["C", "2a", 0.9207, 0.1004, 0.0296], ["C", "2a", 0.9425, 0.4229, 0.9191], ["H", "2a", 0.0211, 0.1392, 0.5345], ["H", "2a", 0.043, 0.3525, 0.2606], ["H", "2a", 0.114, 0.0949, 0.9029], ["H", "2a", 0.1156, 0.437, 0.739], ["H", "2a", 0.1371, 0.4237, 0.4314], ["H", "2a", 0.2636, 0.4977, 0.1901], ["H", "2a", 0.3866, 0.3819, 0.5219], ["H", "2a", 0.5051, 0.3848, 0.8837], ["H", "2a", 0.5755, 0.2795, 0.6609], ["H", "2a", 0.6542, 0.3028, 0.8689], ["H", "2a", 0.7059, 0.2721, 0.1987], ["H", "2a", 0.7534, 0.4071, 0.6151], ["H", "2a", 0.8041, 0.3968, 0.0567], ["H", "2a", 0.8783, 0.0047, 0.0874], ["H", "2a", 0.9161, 0.4188, 0.3862], ["O", "2a", 0.2079, 0.116, 0.2883], ["O", "2a", 0.2668, 0.1502, 0.6856], ["O", "2a", 0.3682, 0.105, 0.0609], ["O", "2a", 0.571, 0.3355, 0.349], ["O", "2a", 0.7444, 0.1246, 0.6419], ["O", "2a", 0.7509, 0.4408, 0.0981], ["N", "2a", 0.2582, 0.0404, 0.208], ["N", "2a", 0.502, 0.0538, 0.9044], ["N", "2a", 0.5691, 0.9702, 0.3306], ["N", "2a", 0.672, 0.1458, 0.2387], ["N", "2a", 0.8922, 0.2977, 0.9885]], "relaxed_in": "r²SCAN+rVV10", "before_relaxation": {"source": "a measured one from the Crystallography Open Database", "space_group": "Pc", "cell": {"a": 15.268, "b": 6.416, "c": 8.461, "beta": 105.29}, "sites": [["C", "2a", 0, 0.0142, 0], ["C", "2a", 0.0268, 0.3389, 0.8816], ["C", "2a", 0.0527, 0.1359, 0.9284], ["C", "2a", 0.0845, 0.4824, 0.8122], ["C", "2a", 0.3091, 0.4084, 0.1314], ["C", "2a", 0.3124, 0.1988, 0.1378], ["C", "2a", 0.3717, 0.4664, 0.043], ["C", "2a", 0.408, 0.285, 0.0017], ["C", "2a", 0.4769, 0.2478, 0.918], ["C", "2a", 0.5981, 0.1652, 0.3029], ["C", "2a", 0.6176, 0.1928, 0.7592], ["C", "2a", 0.6838, 0.0617, 0.6991], ["C", "2a", 0.9208, 0.097, 0.0243], ["C", "2a", 0.9455, 0.4064, 0.9095], ["H", "2a", 0.0176, 0.1248, 0.5324], ["H", "2a", 0.0463, 0.4093, 0.2468], ["H", "2a", 0.1072, 0.0811, 0.9107], ["H", "2a", 0.1146, 0.4029, 0.7427], ["H", "2a", 0.1305, 0.4526, 0.4019], ["H", "2a", 0.2725, 0.4979, 0.1767], ["H", "2a", 0.386, 0.3959, 0.517], ["H", "2a", 0.5044, 0.3609, 0.8765], ["H", "2a", 0.5771, 0.2727, 0.6688], ["H", "2a", 0.6491, 0.2902, 0.8465], ["H", "2a", 0.696, 0.263, 0.1962], ["H", "2a", 0.7531, 0.4345, 0.6011], ["H", "2a", 0.8061, 0.3952, 0.0525], ["H", "2a", 0.8846, 0.0125, 0.0743], ["H", "2a", 0.9258, 0.4564, 0.3759], ["O", "2a", 0.2161, 0.1307, 0.2928], ["O", "2a", 0.2718, 0.1326, 0.6873], ["O", "2a", 0.3716, 0.1165, 0.0601], ["O", "2a", 0.5692, 0.3274, 0.3421], ["O", "2a", 0.7406, 0.1239, 0.631], ["O", "2a", 0.7515, 0.4382, 0.0947], ["N", "2a", 0.2639, 0.0545, 0.2104], ["N", "2a", 0.5011, 0.0597, 0.8998], ["N", "2a", 0.5676, 0.9667, 0.3226], ["N", "2a", 0.6687, 0.1415, 0.229], ["N", "2a", 0.8934, 0.2915, 0.9802]]}}, "measured": ["Measured at 110 K: a = 15.268 Å, b = 6.416 Å, c = 8.461 Å and β = 105.29° (Vangala et al., CrystEngComm, 2013; COD 7209110). The relaxed volume is 5.3% smaller. In the measured cell, the relaxed fractional coordinates put every atom but H within 0.22 Å of its measured place, and every H within 0.38 Å. A measured place of H is often rough, above all where it was found with X-rays, which hardly see H and put it too near the atom that it is bonded to."], "notes_on_the_results": {"notes": ["DFT reaches this structure both by itself and after a learned potential has taken the relaxation's first steps. No distortion of lower symmetry was looked for, except any that an order of spins or orbitals brings, so the crystal may be unstable against one.", "Its volume ends 5% smaller than in the measured structure from which it began. The calculation leaves out thermal and zero-point expansion.", "The strongest bonds, judged by their lengths, form separate C₈H₆O₅N₄, C₆H₇N and H₂O groups, and the shortest contact between those is H–O at 1.61 Å. Between atoms other than H it is O–N at 2.65 Å.", "No moments survive from a start with parallel spins.", "The band gap is indirect, from the zone-boundary point k = (0.5, 0.5, 0) to Γ. The least direct gap lies at the zone-boundary point k = (0.5, 0, 0). Here k is in the reciprocal axes of the conventional cell.", "In our tests on crystals of molecules, so narrow a gap in r²SCAN+rVV10 was typically 25 to 40% narrower than HSE06's, which may itself be too narrow."]}, "run_times": {"relaxation_and_ground_state": ["The learned potential PET-MAD, first guess at the structure, which DFT may not use (80 atoms): 55 s on 4 vCPUs (AMD EPYC).", "r²SCAN+rVV10 single point, 2 runs (80 atoms, 12 k-points, spin-polarised): 34 to 61 s each on 16 vCPUs (Intel Xeon).", "r²SCAN+rVV10 relaxation, 5 runs (80 atoms): from 24 s (8 k-points, 7 steps) to 85 s (12 k-points, 16 steps) on 16 vCPUs (Intel Xeon), summing to 4.5 min.", "r²SCAN+rVV10 single point with band energies, 2 runs (80 atoms, 12 k-points): 46 s (bands at 16 k-points) and 76 s (bands at 43 k-points) on 16 vCPUs (Intel Xeon).", "Together these used 2.2 vCPU-hours."]}}